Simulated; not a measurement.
{"formula": "Sr2PtCu3Sb4", "space_group": "P-4m2", "property": "electric field gradients and quadrupole couplings", "method": {"name": "r²SCAN", "program": "dft", "known_error": "These runs use's own PAW data, which differ from the ground state's."}, "notes": ["The gradients are for atoms at rest. Vzz is the tensor's principal value of largest size. A coupling is the size of eQVzz/h, for the isotope's tabulated quadrupole moment Q (Stone, IAEA, INDC(NDS)-0833, 2021). A site's number counts its element's sites in the structure's order.", "Spin–orbit coupling is left out, which can move the gradients at and beside Pt and Sb. In our tests it moved some heavy elements' by next to nothing, and Bi's in Bi₂Se₃ by over half.", "We haven't compared a gradient at Pt with measurement, so the known error doesn't cover it."], "values": {"sites": {"Sr": {"Vzz_1e21_V_per_m2": -0.89, "asymmetry": 0.2, "isotope": "87Sr", "quadrupole_coupling_size_MHz": 6.56, "highest_NQR_line_MHz": 1.09}, "Pt": {"Vzz_1e21_V_per_m2": -0.77, "asymmetry": 0.0, "Vzz_axis": "along c"}, "Cu1": {"Vzz_1e21_V_per_m2": -0.12, "asymmetry": 0.0, "isotope": "63Cu", "quadrupole_coupling_size_MHz": 0.654, "highest_NQR_line_MHz": 0.327}, "Cu2": {"Vzz_1e21_V_per_m2": -1.38, "asymmetry": 0.23, "isotope": "63Cu", "quadrupole_coupling_size_MHz": 7.33, "highest_NQR_line_MHz": 3.69}, "Sb1": {"Vzz_1e21_V_per_m2": -28.0, "asymmetry": 0.0, "isotope": "121Sb", "quadrupole_coupling_size_MHz": 368, "highest_NQR_line_MHz": 110}, "Sb2": {"Vzz_1e21_V_per_m2": -26.1, "asymmetry": 0.0, "isotope": "121Sb", "quadrupole_coupling_size_MHz": 342, "highest_NQR_line_MHz": 103}, "Sb3": {"Vzz_1e21_V_per_m2": 4.85, "asymmetry": 0.07, "isotope": "121Sb", "quadrupole_coupling_size_MHz": 63.6, "highest_NQR_line_MHz": 19.1}}}, "structure": {"cell": {"a": 4.63, "c": 10.571}, "sites": [["Sr", "2g", 0, 0.5, 0.2386], ["Pt", "1a", 0, 0, 0], ["Cu", "1b", 0.5, 0.5, 0], ["Cu", "2g", 0, 0.5, 0.6283], ["Sb", "1c", 0.5, 0.5, 0.5], ["Sb", "1d", 0, 0, 0.5], ["Sb", "2g", 0, 0.5, 0.8712]], "relaxed_in": "r²SCAN", "starting_structure": "a calculated one from the Alexandria database"}, "ground_state": {"method": "r²SCAN", "program": "dft", "energy_above_hull_meV_per_atom": 99, "magnetic_order": "none"}, "notes_on_the_results": {"notes": ["By Löwdin's projections in the DFT code, Pt's d orbitals hold 9.17 electrons, and dxy + dx²−y² − (dxz + dyz)/2 − dz² is +0.03, with z along the axis of Vzz. These counts move charge from anions to cations, so they compare only between sites with like neighbours, and to about 0.03 electron. A positive imbalance makes Vzz more positive, but uneven p orbitals, which aren't counted, often outweigh it.", "The gradient at Pt is what is left of large parts that cancel.", "At Sr, Cu1, Cu2, Sb1, Sb2 and Sb3, a coarser mesh of k-points may change the gradient by up to a quarter, or by 0.04 × 10²¹ V/m² where it is small."]}, "run_times": {"this_property": ["r²SCAN single point with electric field gradients (10 atoms, 1,690 k-points): 86 s on 4 vCPUs (Intel Xeon).", "r²SCAN single point with electric field gradients on a coarser k-mesh as a check (10 atoms, 784 k-points): 92 s on 4 vCPUs (Intel Xeon).", "r²SCAN single point (10 atoms, 384 k-points): 84 s on 4 vCPUs (Intel Xeon).", "Together these used 17 vCPU-minutes."]}}